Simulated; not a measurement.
{"formula": "Na3LaY2Se6", "space_group": "C2/m", "property": "Bader charges", "method": {"name": "r²SCAN+rVV10, with Bader's analysis of the density", "program": "our DFT code", "known_error": "In our tests on over 100 crystals, our DFT code's and VASP's mean charges of an element differed by 0.01 e in the median, and by about 0.3 e at most, in perchlorates, where our DFT code's match a calculation with all the electrons."}, "notes": ["A Bader charge is not an oxidation state: in a salt it's usually smaller, and in an alloy it also counts how the atoms share the space.", "Our own script averages the atoms' charges, and gives any maximum of the density on a bond between two like atoms of a non-metal or metalloid to those atoms.", "The remaining notes are on the crystal's structure and ground state.", "The gap in r²SCAN+rVV10 is typically 20 to 30% too narrow, by our tests."], "values": {"mean_charges_e": {"Na": 0.86, "La": 1.84, "Y": 1.97, "Se": -1.39}, "mean_basin_volumes_Å3": {"Na": 9.6, "La": 21.5, "Y": 15.2, "Se": 38.8}}, "structure": {"cell": {"a": 7.263, "b": 12.58, "c": 7.279, "beta": 109.47}, "sites": [["Na", "2a", 0, 0, 0], ["Na", "4g", 0, 0.3349, 0], ["La", "2d", 0, 0.5, 0.5], ["Y", "4h", 0, 0.1669, 0.5], ["Se", "4i", 0.2337, 0, 0.7366], ["Se", "8j", 0.2514, 0.3274, 0.7357]], "relaxed_in": "r²SCAN+rVV10", "starting_structure": "a calculated one from the Alexandria database"}, "ground_state": {"method": "r²SCAN+rVV10", "program": "our DFT code", "energy_above_hull_meV_per_atom": 6, "magnetic_order": "none"}, "run_times": {"this_property": ["Our DFT code, r²SCAN+rVV10 single point with Bader charges (12 atoms, 5×5×5 k-mesh): 13 s on 16 vCPUs (Intel Xeon)."]}}